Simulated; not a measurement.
{"formula": "RbLaSiTe4", "space_group": "P2_1/m", "property": "spin–orbit splittings at the band edges", "method": {"name": "r²SCAN with spin–orbit coupling", "program": "dft", "known_error": "In our tests on 11 semiconductors with no atom heavier than tellurium, r²SCAN's split-off energies were typically 5% under the measured ones (in Carrier and Wei, arXiv:cond-mat/0403409), while its gaps are usually too narrow, and its spin splittings have had only one test against measurement (Sakano et al., arXiv:1205.3005)."}, "notes": ["The bands, and so the gap, were made self-consistent with spin–orbit coupling, with no atom moved.", "The crystal has an inversion, which with time reversal keeps every level twofold, so no band's spins are split.", "Coordinates of k are in the reciprocal axes of the conventional cell.", "The remaining notes are on the crystal's structure and ground state.", "The gap in r²SCAN+rVV10 is typically 20 to 30% too narrow, by our tests.", "With spin–orbit coupling a gap in r²SCAN+rVV10 is usually too narrow, so it needn't be nearer the real one than the gap without."], "values": {"r²SCAN_gap_without_the_coupling_eV": 1.28, "r²SCAN_gap_with_the_coupling_eV": 1.14, "valence_top_at": "Γ", "conduction_bottom_at": "zone-boundary point k = (0.5, 0, 0)", "valence_spin_splitting_meV": 0, "valence_spin_splitting_coefficient_α_eV_Å": 0, "conduction_spin_splitting_meV": 0, "conduction_spin_splitting_coefficient_α_eV_Å": 0}, "structure": {"cell": {"a": 7.274, "b": 7.53, "c": 9.866, "beta": 108.7}, "sites": [["Rb", "2e", 0.2492, 0.25, 0.0606], ["La", "2e", 0.2347, 0.25, 0.5549], ["Si", "2e", 0.7891, 0.25, 0.6825], ["Te", "2e", 0.5897, 0.25, 0.4228], ["Te", "2e", 0.5975, 0.25, 0.8508], ["Te", "4f", 0.0165, 0.5096, 0.7248]], "relaxed_in": "r²SCAN+rVV10", "starting_structure": "a calculated one from the Alexandria database"}, "ground_state": {"method": "r²SCAN+rVV10", "program": "dft", "energy_above_hull_meV_per_atom": 0, "magnetic_order": "none"}, "notes_on_the_results": {"notes": ["Without the coupling, neither edge is a threefold level that lies clear of the other bands, so no split-off energy is given."]}, "run_times": {"this_property": ["r²SCAN single point, 2 runs (14 atoms): 25 s (24 k-points) and 51 s (72 k-points) on 4 vCPUs (Intel Xeon).", "r²SCAN single point with band energies (14 atoms, 24 k-points, bands at 56 k-points): 22 s on 16 vCPUs (Intel Xeon).", "r²SCAN single point with band energies (14 atoms, 24 k-points, bands at 10 k-points): 27 s on 4 vCPUs (Intel Xeon).", "r²SCAN+SOC single point with band energies (14 atoms, 24 k-points, with a search for the band edges over many further k-points): 19 s on 16 vCPUs (AMD EPYC).", "Together these used 18 vCPU-minutes."]}}